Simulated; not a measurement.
{"formula": "Hf4Nb2C3S3", "space_group": "C2/c", "property": "Bader charges", "method": {"name": "r²SCAN, with Bader's analysis of the density", "program": "our DFT code", "known_error": "In our tests on over 100 crystals, our DFT code's and VASP's mean charges of an element differed by 0.01 e in the median, and by about 0.3 e at most, in perchlorates, where our DFT code's match a calculation with all the electrons."}, "notes": ["A Bader charge is not an oxidation state: in a salt it's usually smaller, and in an alloy it also counts how the atoms share the space.", "Our own script averages the atoms' charges, and gives any maximum of the density on a bond between two like atoms of a non-metal or metalloid to those atoms.", "Electrons between the atoms, as in an electride, count as an atom's unless the density has a maximum there.", "The values leave out spin–orbit coupling."], "structure": {"cell": {"a": 10.086, "b": 5.842, "c": 12.277, "beta": 105.85}, "sites": [["Hf", "8f", 0.1165, 0.0847, 0.1006], ["Hf", "8f", 0.2173, 0.0824, 0.3994], ["Nb", "8f", 0.0517, 0.4178, 0.9082], ["C", "4c", 0.25, 0.25, 0], ["C", "8f", 0.0851, 0.2445, 0.5001], ["S", "4e", 0, 0.909, 0.25], ["S", "8f", 0.1627, 0.4201, 0.25]], "relaxed_in": "r²SCAN", "starting_structure": "a calculated one from the Open Quantum Materials Database"}, "values": {"mean_charges_e": {"Hf": 1.88, "Nb": 1.47, "C": -2.12, "S": -1.36}, "mean_basin_volumes_Å3": {"Hf": 12.0, "Nb": 13.0, "C": 13.3, "S": 20.1}}, "ground_state": {"method": "r²SCAN", "program": "our DFT code", "energy_above_hull_meV_per_atom": 3, "magnetic_order": "none"}, "run_times": {"this_property": ["Our DFT code, r²SCAN single point with Bader charges (24 atoms, 288 k-points): 60 s on 16 vCPUs (Intel Xeon)."]}}